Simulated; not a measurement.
{"formula": "K2SnGeCl6", "space_group": "R3", "property": "electric field gradients and quadrupole couplings", "method": {"name": "r²SCAN+rVV10", "program": "dft", "known_error": "In our tests on 74 crystals, 83 quadrupole couplings of various elements lay typically 10% from the measured ones, and within 25% four times in five, though small ones can be far off."}, "notes": ["The gradients are for atoms at rest. Vzz is the tensor's principal value of largest size. A coupling is the size of eQVzz/h, for the isotope's tabulated quadrupole moment Q (Stone, IAEA, INDC(NDS)-0833, 2021). A site's number counts its element's sites in the structure's order.", "Spin–orbit coupling is left out, which can move the gradients at and beside Sn. In our tests it moved some heavy elements' by next to nothing, and Bi's in Bi₂Se₃ by over half.", "The remaining notes are on the crystal's structure and ground state.", "The gap of a halide in r²SCAN+rVV10 is typically 25 to 35% too narrow, by our tests.", "With spin–orbit coupling a gap in r²SCAN+rVV10 is usually too narrow, so it needn't be nearer the real one than the gap without."], "structure": {"cell": {"a": 7.369, "c": 19.952}, "sites": [["K", "3a", 0, 0, 0], ["K", "3a", 0, 0, 0.5005], ["Sn", "3a", 0, 0, 0.7054], ["Ge", "3a", 0, 0, 0.2082], ["Cl", "9b", 0.0171, 0.6182, 0.4407], ["Cl", "9b", 0.0376, 0.4108, 0.9375]], "relaxed_in": "r²SCAN+rVV10", "starting_structure": "a calculated one from the Alexandria database"}, "values": {"sites": {"K1": {"Vzz_1e21_V_per_m2": 0.22, "asymmetry": 0.0, "isotope": "39K", "quadrupole_coupling_size_MHz": 0.325, "highest_NQR_line_MHz": 0.162}, "K2": {"Vzz_1e21_V_per_m2": 0.78, "asymmetry": 0.0, "isotope": "39K", "quadrupole_coupling_size_MHz": 1.14, "highest_NQR_line_MHz": 0.568}, "Sn": {"Vzz_1e21_V_per_m2": -8.67, "asymmetry": 0.0}, "Ge": {"Vzz_1e21_V_per_m2": -5.04, "asymmetry": 0.0, "isotope": "73Ge", "quadrupole_coupling_size_MHz": 23.9, "highest_NQR_line_MHz": 3.98}, "Cl1": {"Vzz_1e21_V_per_m2": 10.3, "asymmetry": 0.13, "Vzz_axis": "towards a neighbouring Sn", "isotope": "35Cl", "quadrupole_coupling_size_MHz": 20.3, "highest_NQR_line_MHz": 10.2}, "Cl2": {"Vzz_1e21_V_per_m2": 12.6, "asymmetry": 0.12, "Vzz_axis": "towards a neighbouring Ge", "isotope": "35Cl", "quadrupole_coupling_size_MHz": 24.9, "highest_NQR_line_MHz": 12.5}}}, "ground_state": {"method": "r²SCAN+rVV10", "program": "dft", "energy_above_hull_meV_per_atom": 56, "magnetic_order": "none"}, "notes_on_the_results": {"notes": ["By Löwdin's projections, Cl1's p orbital along the axis of Vzz holds 1.69 electrons, and the two across it 1.93 each on average; Cl2's p orbital along the axis of Vzz holds 1.65 electrons, and the two across it 1.93 each on average. These counts move charge from anions to cations, so they compare only between sites with like neighbours, and to about 0.03 electron. In our tests such counts followed large changes of a gradient, but not always those of about 10%."]}, "run_times": {"this_property": ["r²SCAN+rVV10 single point with electric field gradients (10 atoms, 5×5×5 k-mesh): 56 s on 4 vCPUs (Intel Xeon).", "r²SCAN+rVV10 single point (10 atoms, 5×5×5 k-mesh): 61 s on 4 vCPUs (Intel Xeon).", "Together these used 7.8 vCPU-minutes."]}}